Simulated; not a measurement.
{"formula": "In4GeSb2Po", "space_group": "I-42m", "property": "relaxed structure and formation energy", "method": {"name": "r²SCAN+rVV10", "program": "our DFT code", "known_error": "On compounds with a large volume per atom in our tests, it missed measured formation enthalpies by 0.06 eV per atom and volumes by 1.7% on average."}, "notes": ["A learned potential took the relaxation's first steps, and DFT finished it. No distortion of lower symmetry was looked for, except any that an order of spins or orbitals brings, so the crystal may be unstable against one.", "The values with spin–orbit coupling rest on a further run, with no atom moved. All the others leave it out. In our tests on six compounds, our DFT code and VASP differed by 0.01 eV per atom on average in the coupling's effect on the formation energy.", "The hull is built from a list of measured and predicted phases of these elements, in the same method. Most of those were relaxed by a learned potential and then loosely by DFT, which in a few left the potential's cell as it was.", "Without spin–orbit coupling, which lowers free atoms of Tl, Pb, Bi and Po, the cohesive energy is too high.", "The density takes Po's mass number as 209.", "Our list of phases has no other structure of this formula, so none was compared.", "Nearly all the compounds of Po from which the hull is built are copies of like elements' compounds, so a missing competing phase is likelier than usual.", "Polonium has no stable isotope, so this crystal is radioactive."], "caution": "Some of these results are doubtful; see the notes after them.", "values": {"formation_energy_eV_per_atom": -0.161, "energy_above_hull_meV_per_atom": 12, "cohesive_energy_eV_per_atom": 3.0, "band_gap_eV": 0.0, "states_at_fermi_level_per_eV_per_atom": 0.002, "unenhanced_sommerfeld_coefficient_mJ_per_K2_per_mol_of_atoms": 0.004, "density_g_per_cm3": 5.98, "volume_Å3_per_atom": 34.17, "magnetic_order": "none", "formation_energy_with_spin_orbit_eV_per_atom": -0.144, "band_gap_with_spin_orbit_eV": 0.0, "states_at_fermi_level_with_spin_orbit_per_eV_per_atom": 0.0, "dimensions_of_bonding": 3, "is_polar": false, "nearest_neighbours_Å": {"In–Ge": 2.61, "In–Sb": 2.83, "In–Po": 3.0}, "neighbours": {"In": "1 Ge at 2.61 Å, 2 Sb at 2.83 Å and 1 Po at 3.00 Å", "Ge": "4 In at 2.61 Å [tetrahedron, angles 104 to 112°]", "Sb": "4 In at 2.83 Å [tetrahedron]", "Po": "4 In at 3.00 Å [tetrahedron, angles 107 to 115°]"}, "lowest_mixture_of_other_formulas": [{"formula": "InSb", "space_group": "F-43m", "share_of_atoms": 0.5, "formation_energy_eV_per_atom": -0.201, "structure_is_from": "the Materials Project"}, {"formula": "InPo", "space_group": "R3m", "share_of_atoms": 0.25, "formation_energy_eV_per_atom": -0.292, "structure_is_by_analogy": true}, {"formula": "Ge", "share_of_atoms": 0.125}, {"formula": "In", "share_of_atoms": 0.125}], "energy_above_that_mixture_meV_per_atom": 12}, "structure": {"cell": {"a": 6.491, "c": 12.977}, "sites": [["In", "8i", 0.2242, 0.2242, 0.1242], ["Ge", "2a", 0, 0, 0], ["Sb", "4d", 0, 0.5, 0.25], ["Po", "2b", 0, 0, 0.5]], "relaxed_in": "r²SCAN+rVV10", "before_relaxation": {"source": "a guess, made by putting other elements into another crystal's structure, with its cell estimated from like compounds, by learned potentials and a fit to DFT's volumes", "space_group": "I-42m", "cell": {"a": 6.502, "c": 13.005}, "sites": [["In", "8i", 0.2248, 0.2248, 0.1237], ["Ge", "2a", 0, 0, 0], ["Sb", "4d", 0, 0.5, 0.25], ["Po", "2b", 0, 0, 0.5]]}}, "notes_on_the_results": {"notes": ["The states at the Fermi level are averaged over about 0.1 eV. The mesh of k-points doesn't resolve so few, so they and the Sommerfeld coefficient are only rough.", "The formation energy is relative to fcc In, diamond Ge, rhombohedral Sb and simple cubic Po.", "The relaxed crystal is itself among the listed phases, one built by analogy with a form of In₄GeSb₂Te.", "No moments survive from a start with parallel spins.", "Any gap is under 0.05 eV, as the valence and conduction bands touch or nearly do.", "With spin–orbit coupling any gap is at most 0.04 eV.", "Its bands, in r²SCAN+rVV10, touch or overlap only slightly, and that functional can close a real gap."]}, "run_times": {"relaxation_and_ground_state": ["The learned potential PET-MAD, first guess at the structure, which DFT may not use (8 atoms): 13 s on 4 vCPUs (Intel Xeon).", "Our DFT code, r²SCAN+rVV10 single point, 4 runs (8 atoms): from 20 s (147 k-points, light settings) to 76 s (32 k-points, spin-polarised) on 4 vCPUs (Intel Xeon), summing to 3.7 min.", "Our DFT code, r²SCAN+rVV10 relaxation (8 atoms, 147 k-points, 5 steps): 29 s on 16 vCPUs (AMD EPYC).", "Our DFT code, r²SCAN+rVV10 single point with band energies, 2 runs (8 atoms, 200 k-points): 12 s (bands at 90 k-points) and 95 s (bands at 278 k-points) on 16 vCPUs.", "Our DFT code, r²SCAN+rVV10 single point with band energies (8 atoms, 200 k-points, bands at 3 k-points): 55 s on 4 vCPUs (Intel Xeon).", "Our DFT code, r²SCAN+rVV10 single point with density of states (8 atoms, 75 k-points, 600-point k-mesh for the density of states): 62 s on 4 vCPUs (Intel Xeon).", "Our DFT code, r²SCAN+rVV10+SOC single point with density of states (8 atoms, 75 k-points, 600-point k-mesh for the density of states): 1.7 min on 16 vCPUs (Intel Xeon).", "Our DFT code, r²SCAN+rVV10+SOC single point with band energies (8 atoms, 75 k-points, bands at 8 k-points): 21 s on 16 vCPUs (AMD EPYC).", "Together these used 93 vCPU-minutes."]}}